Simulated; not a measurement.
{"formula": "Al2Mo3O12", "space_group": "Pbcn", "property": "relaxed structure and ground state", "method": {"name": "BLYP", "program": "dft", "in_general": "The crystal is relaxed with density functional theory in a plane-wave PAW code, using BLYP, a GGA functional, with spin. DFT starts from a learned potential's guess (PET-MAD or PET-OMat) where that lies near the starting structure, and from the starting structure too where the guess goes far. A few collinear magnetic orders are tried wherever a moment survives, and the relaxation keeps the starting symmetry unless such an order lowers it. All this is at 0 K, for perfectly ordered crystals, without zero-point energy, spin–orbit coupling, a Hubbard U or long-range dispersion forces."}, "values": {"volume_Å3_per_atom": 16.28, "density_g_per_cm3": 3.2, "formation_energy_eV_per_atom": -2.515, "band_gap_eV": 3.62, "least_direct_gap_eV": 3.65, "magnetic_order": "none"}, "structure": {"cell": {"a": 12.921, "b": 9.216, "c": 9.296}, "sites": [["Al", "8d", 0.1177, 0.2503, 0.0322], ["Mo", "4c", 0, 0.5283, 0.25], ["Mo", "8d", 0.1445, 0.1085, 0.3869], ["O", "8d", 0.0239, 0.1852, 0.4384], ["O", "8d", 0.0704, 0.3599, 0.8713], ["O", "8d", 0.0887, 0.4157, 0.1541], ["O", "8d", 0.1402, 0.0827, 0.9149], ["O", "8d", 0.162, 0.145, 0.1997], ["O", "8d", 0.2456, 0.1861, 0.4927]], "relaxed_in": "BLYP", "starting_structure": "a measured one from the Crystallography Open Database", "before_relaxation": {"space_group": "P2_1/c", "cell": {"a": 15.425, "b": 9.044, "c": 15.38, "beta": 109}, "sites": [["Al", "4e", 0.05, 0.046, 0.177], ["Al", "4e", 0.179, 0.029, 0.562], ["Al", "4e", 0.313, 0.526, 0.432], ["Al", "4e", 0.42, 0.521, 0.811], ["Mo", "4e", 0.018, 0.745, 0.0154], ["Mo", "4e", 0.1318, 0.122, 0.7738], ["Mo", "4e", 0.2194, 0.626, 0.8663], ["Mo", "4e", 0.2563, 0.111, 0.113], ["Mo", "4e", 0.3805, 0.618, 0.2335], ["Mo", "4e", 0.4888, 0.247, 0.4923], ["O", "4e", 0.0095, 0.608, 0.5897], ["O", "4e", 0.0155, 0.68, 0.4064], ["O", "4e", 0.046, 0.501, 0.2805], ["O", "4e", 0.0737, 0.128, 0.5022], ["O", "4e", 0.0958, 0.19, 0.2648], ["O", "4e", 0.1197, 0.646, 0.0667], ["O", "4e", 0.1236, 0.599, 0.7616], ["O", "4e", 0.1482, 0.069, 0.1282], ["O", "4e", 0.1676, 0.083, 0.6779], ["O", "4e", 0.2013, 0.528, 0.9563], ["O", "4e", 0.2314, 0.105, 0.8707], ["O", "4e", 0.2307, 0.683, 0.3892], ["O", "4e", 0.2506, 0.208, 0.5708], ["O", "4e", 0.2727, 0.515, 0.5369], ["O", "4e", 0.2946, 0.57, 0.1326], ["O", "4e", 0.3225, 0.557, 0.8495], ["O", "4e", 0.3445, 0.098, 0.2175], ["O", "4e", 0.3562, 0.563, 0.3312], ["O", "4e", 0.397, 0.697, 0.7363], ["O", "4e", 0.4036, 0.115, 0.986], ["O", "4e", 0.4073, 0.673, 0.5047], ["O", "4e", 0.4471, 0.139, 0.3917], ["O", "4e", 0.4817, 0.52, 0.2317], ["O", "4e", 0.498, 0.642, 0.9096]]}}, "measured": ["The calculation began from the structure of COD 1530062 (Harrison et al., Journal of Solid State Chemistry, 1988)."], "notes_on_the_results": {"notes": ["Relaxed Al₂Mo₃O₁₂: space group Pbcn, 68 atoms in the primitive cell, 16.28 Å³ per atom, 3.20 g/cm³", "The crystal began in space group P2_1/c with 136 atoms in the primitive cell, and ended within 0.03 Å of this higher symmetry.", "Neighbours: Al has 6 O at 1.90 to 1.94 Å [AlO₆ octahedron]. Mo1 and Mo2 have 4 O at 1.78 to 1.79 Å [MoO₄ tetrahedron]. O1, O2, O3, O4, O5 and O6 have 1 Mo at 1.78 to 1.79 Å and 1 Al at 1.90 to 1.94 Å (Mo–O–Al 148 to 170°). The shortest Al–Mo distance is 3.56 Å.", "DFT ends in this structure from a learned potential's guess, which lay near the starting structure.", "Formation energy: −2.515 eV per atom, from fcc Al (space group Fm-3m), bcc Mo (space group Im-3m) and O₂ molecules.", "Magnetism: no moments survive from a start with parallel spins.", "Band gap (BLYP): 3.62 eV, indirect, from Γ to a point near k = (0, 0.42, 0). At their nearest, the two edges' k-points lie 0.28 Å⁻¹ apart. The least direct gap is 3.65 eV, at Γ. Here k is in the reciprocal axes of the conventional cell."]}, "run_times": {"this_calculation": ["The learned potential PET-MAD, first guess at the structure, which DFT may not use (136 atoms): 55 s on 4 vCPUs (AMD EPYC).", "BLYP single point, 3 runs: from 12 s (68 atoms, 8 k-points, spin-polarised) to 46 s (136 atoms, 9 k-points, spin-polarised) on 16 vCPUs (AMD EPYC), summing to 76 s.", "BLYP relaxation, 4 runs: from 11 s (68 atoms, 8 k-points, 2 steps) to 86 s (136 atoms, 16 k-points, 2 steps) on 16 vCPUs, summing to 4.1 min.", "BLYP single point with band energies, 3 runs (68 atoms, 8 k-points): from 12 s (bands at 8 k-points) to 34 s (bands at 48 k-points) on 16 vCPUs (AMD EPYC), summing to 58 s.", "Together these used 1.8 vCPU-hours."]}}